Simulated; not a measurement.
{"formula": "LaY2C6", "space_group": "C2/m", "property": "plasma frequency and Fermi velocity", "method": {"name": "r²SCAN", "program": "The DFT code and BoltzTraP2 26.3.1", "known_error": "In our tests on 28 metals, its plasma frequencies missed the measured ones by 13% in the median and were mostly too high, most of all in the magnets Fe and FeSn, at 1.7 and 2.6 times the measured."}, "notes": ["BoltzTraP2 interpolated the bands from 10311 irreducible k-points. The sums over the Fermi surface are at 300 K, without spin–orbit coupling. The plasma frequency is Drude's, unscreened. All electrons are taken to have one mean free path λ, which isn't calculated. Correlations that make electrons heavier are left out."], "structure": {"cell": {"a": 7.408, "b": 3.746, "c": 9.799, "beta": 98.54}, "sites": [["La", "2a", 0, 0, 0], ["Y", "4i", 0.3326, 0, 0.3391], ["C", "4i", 0.0704, 0, 0.4685], ["C", "4i", 0.2649, 0, 0.8497], ["C", "4i", 0.4012, 0, 0.7814]], "relaxed_in": "r²SCAN", "starting_structure": "a calculated one from the Materials Project"}, "values": {"plasma_frequency_eV": 6.0, "rms_fermi_velocity_1e5_m_per_s": 8.52, "resistivity_times_mean_free_path_1e-16_ohm_m2": 12.3, "lowest_plasma_frequency_eV": 5.52, "highest_plasma_frequency_eV": 6.86, "resistivity_times_mean_free_path_along_best_axis_1e-16_ohm_m2": 9.63, "resistivity_times_mean_free_path_along_worst_axis_1e-16_ohm_m2": 14.5}, "ground_state": {"method": "r²SCAN", "program": "dft", "energy_above_hull_meV_per_atom": 46, "magnetic_order": "none"}, "notes_on_the_results": {"notes": ["The plasma frequency is 6.86 eV at 17° from [10−1], 5.52 along [101] and 5.52 along b, with a root mean square of 6.00. On their own k-mesh, these sums have 0.28 states per eV and atom at the Fermi level.", "The resistivity times λ is 9.63 × 10⁻¹⁶ Ω m² at 15° from [10−1], 14.0 along [101] and 14.5 along b, with a harmonic mean of 12.3."]}, "run_times": {"this_property": ["r²SCAN single point with band energies, 13 runs (9 atoms, 363 k-points): from 8 s (bands at 320 k-points) to 27 s (bands at 2,578 k-points) on 16 vCPUs (AMD EPYC), summing to 3.2 min.", "BoltzTraP2, band interpolation and Boltzmann transport, 3 runs (9 atoms, 4 bands): from 9 s (165 irreducible k-points) to 12 s (1,234 irreducible k-points) on 4 vCPUs (AMD EPYC), summing to 32 s.", "BoltzTraP2, band interpolation and Boltzmann transport, 2 runs (9 atoms, 4 bands): 24 s (3,350 irreducible k-points) and 4.3 min (10,311 irreducible k-points) on 32 vCPUs (AMD EPYC).", "Together these used 3.4 vCPU-hours."]}}